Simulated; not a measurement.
{"formula": "Eu2HoTaO6", "space_group": "P2_1/c", "property": "vacancy", "of": {"defect": "O vacancy", "site": ["O", "4e", 0.1738, 0.0275, 0.2649], "charge": 0}, "method": {"name": "r²SCAN supercell, relaxed in a fixed cell", "program": "our DFT code", "known_error": "In 25 pure metals the vacancy's energy was 0.3 eV from the measured one on average and up to 1.1 eV off, and O's in twelve oxides 0.8 eV and up to 1.9; no alloy or metallic compound was checked, and of magnetic compounds only two oxides, whose O vacancies were 0.3 and 0.9 eV too high."}, "notes": ["It is in an antiferromagnetic supercell of 80 atoms that repeats every 11.5 Å.", "The 4f electrons of Ho are held in the core, so a vacancy's electrons or holes can't change their number here. If they do in the real crystal, the vacancy takes less energy.", "Without a U, a semilocal functional misjudges the 4f shell of Eu. So a vacancy that changes the number of 4f electrons may be 1 eV or more off, and in an oxide one that adds to them is probably too cheap.", "In the compound the chemical potential of O is at most its element's, and wherever it is lower, the vacancy costs less by as much.", "Only the neutral defect was calculated, though in a crystal with a gap a charged one may cost less.", "An element's sites are numbered in the order in which the structure lists them.", "The remaining notes are on the crystal's structure and ground state.", "Ho is calculated as trivalent, with its 4f electrons held in the core, so their moment and levels are left out. Its PAW file is pslibrary's, regenerated with an added f projector that was set by agreement with VASP.", "r²SCAN can make the volume of a compound of divalent Eu 5% too small.", "r²SCAN puts europium's filled 4f states too high, so the real gap may be much wider than r²SCAN's.", "r²SCAN can choose the wrong magnetic order, or give one to a crystal that really has none."], "caution": "The crystal's structure or ground state is in some doubt; see the notes after the results.", "values": {"formation_energy_with_its_atom_put_in_its_element_eV": 6.89, "the_same_with_no_atom_moved_eV": 6.93, "element_as": "O₂ molecules", "change_of_net_moment_without_the_4f_moments_of_Ho_muB": 0.0}, "structure": {"cell": {"a": 5.75, "b": 5.871, "c": 9.983, "beta": 124.93}, "sites": [["Eu", "4e", 0.2621, 0.0456, 0.7497], ["Ho", "2a", 0, 0, 0], ["Ta", "2d", 0.5, 0, 0.5], ["O", "4e", 0.1738, 0.0275, 0.2649], ["O", "4e", 0.2694, 0.6962, 0.0464], ["O", "4e", 0.3582, 0.2233, 0.0509]], "relaxed_in": "r²SCAN", "starting_structure": "a calculated one from the Materials Project"}, "ground_state": {"method": "r²SCAN", "program": "our DFT code", "energy_above_hull_meV_per_atom": 0, "magnetic_order_without_the_4f_moments_of_Ho": "antiferromagnetic"}, "notes_on_the_results": {"notes": ["Of the sites that DFT relaxed, the cheapest is O1.", "Relaxing moves the nearest atoms: 1 Ta by 0.02 Å inwards; 1 Ho by 0.01 Å inwards.", "The crystal's gap in r²SCAN is 0.58 eV, and the vacancy leaves no level deep in it, and no free electrons or holes. Its filled levels lie in the valence band or near it, so any electrons that it frees lie that low, which doesn't rule out a deep donor.", "A learned potential (PET-OMat) gave DFT its first guesses, and found no other low minimum by pushing the atoms around this vacancy. Also relaxed: O2, at the same energy (its largest move is O's 0.07 Å); O3, at the same energy (its largest move is Eu's 0.06 Å).", "The remaining notes are on the crystal's structure and ground state.", "Learned potentials relaxed some other structures of this formula and put them higher, and DFT didn't calculate them, so one may still be lower.", "Going by its formulas, the lowest mixture of competing phases holds more trivalent Eu than the crystal does. r²SCAN binds that ion too weakly, and so puts the crystal too low against that mixture.", "A further run in VASP shows that spin–orbit coupling may open, close or invert a gap in the ground state."]}, "run_times": {"this_property": ["The learned potential PET-OMat, relaxations of a supercell with a vacancy (79 atoms, 3 defect positions): 77 s on 16 vCPUs (AMD EPYC).", "Our DFT code, r²SCAN relaxation in a fixed cell, 4 runs (2×2×2 k-mesh, spin-polarised): from 99 s (80 atoms, 4 steps) to 2.9 min (79 atoms, 6 steps) on 16 vCPUs (Intel Xeon), summing to 8.7 min.", "Our DFT code, r²SCAN single point, 7 runs (spin-polarised): from 45 s (20 atoms, 192 k-points) to 18 min (79 atoms, 48 k-points) on 16 vCPUs (Intel Xeon), summing to 44 min.", "Our DFT code, r²SCAN single point (20 atoms, 32 k-points, spin-polarised): 50 s on 4 vCPUs (Intel Xeon).", "Together these used 14 vCPU-hours.", "Its runs, timed or not, include those on the perfect crystal, but not any shared ones behind its element's energy."]}}